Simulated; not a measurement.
{"material": "Ca₃Au on SiGe(001)", "family": "metallic compounds on silicon and germanium", "design": {"semiconductor": "SiGe", "face": "(001)", "contact": "Ca3Au"}, "name": "Ca₃Au on SiGe(001)", "semiconductor": "SiGe", "semiconductor_face": "(001)", "contact": "Ca3Au", "contact_structure": "relaxed from COD 1510066", "contact_space_group": "Pnma", "spin": "none, so any magnetic order is left out", "terminating_element": null, "segregated_element": null, "method": "Periodic cells of alternating semiconductor and contact, each with two interfaces and its own orientation of the contact, which takes the strain. The learned potential PET-MAD chose each cell's endings and arrangement. Our DFT code then relaxed all but the semiconductor's middle in r²SCAN (PAW, 480 eV). A barrier joins r²SCAN's Fermi level to the bulk's HSE06 band edges through the electrostatic potential in that middle, with spin–orbit coupling in the valence edge. It and the interface energy are means of the cell's two interfaces. The interface energy is against the bulk semiconductor and the strained contact, whose strain energy is the learned potential's, at the chemical potentials given, which are in the middle of any range that is left free, and against the pure element for any added atoms. That with no reservoir has each cell at the potentials that favour it least, of those that the two crystals allow. A relaxation has settled once its forces are under 0.12 eV/Å and the next step promises under 0.03 eV, or once they are under 0.35 eV/Å and two steps have gained under 0.03 eV.", "check_against_measurements": {"summary": "This method failed its comparison with measurements on such contacts. Against published barriers of 12 compound contacts on Si and Ge, half of them sputtered nitrides and most with one reading, it was 0.30 eV off (root mean square). The difference between two contacts was 0.36 eV off, which is worse than the 0.26 eV of predicting none, and had the right sign in only 7 of 18 pairs that differ by 0.2 eV or more. Three of the nitrides, including the worst miss, had an amorphous layer at the interface, which the calculation lacks, but it fails without them too. SiGe and interface energies are unchecked. So these values are this method's, and aren't known to be a real contact's.", "properties": {}}, "notes": ["every interface is clean and at 0 K; the search lets the outer 3 to 4 Å of each crystal mix, which for a reactive metal can take up most or all of the contact, as that may be only 11 Å thick", "the search is short and can miss the lowest arrangement, and the barriers have no image lowering or band bending", "the k-mesh is shifted to leave out the zone's centre, so states at a band's very edge aren't sampled; a negative barrier means that the Fermi level lies in the band, and its size is rough", "VASP supplied the band edges' small steps from the k-mesh to the true extrema, and the spin–orbit shift", "SiGe is an ordered crystal, which stands for the alloy with equal parts"], "caution": "Some of these results are doubtful; see the notes after them.", "electron_barrier_eV": 0.24, "hole_barrier_eV": 0.8, "hse06_band_gap_eV": 1.03, "interface_energy_J_per_m2": -0.49, "interface_energy_with_no_reservoir_J_per_m2": -0.35, "values_are": "means over the cells", "cells_without_a_result": 0, "barrier_standard_error_eV": 0.14, "barrier_standard_error_is": "from the 0.14 eV by which such a contact's cells usually scatter", "chemical_potentials_against_the_elements_eV": {"Si": 0.01, "Ge": 0.01, "Ca": -0.33, "Au": -1.02}, "cells": [{"contact_face": "(011)", "contact_strains_percent": [0.9, -2.3], "area_angstrom2": 92.2, "formula": "Au8Ca29Ge56Si48", "electron_barrier_eV": 0.24, "hole_barrier_eV": 0.8, "interface_energy_J_per_m2": -0.49, "k_mesh": [4, 2, 1], "largest_force_eV_per_angstrom": 0.057, "relaxation_settled": true, "thickest_mixed_layer_angstrom": 3.2, "contact_atoms": 37, "contact_atoms_over_3.6_angstrom_from_the_semiconductors": 14, "structure_from_the_learned_potential": {"lattice_angstrom": [[7.841, 0.0, 0.0], [0.0, 11.762, 0.0], [-3.635, -4.722, 36.316]], "species": ["Ca", "Au", "Au", "Ca", "Ca", "Ca", "Ca", "Ca", "Ca", "Ge", "Ge", "Ge", "Ge", "Ge", "Ge", "Si", "Si", "Si", "Si", "Si", "Si", "Ge", "Ge", "Ge", "Ge", "Ge", "Ge", "Si", "Si", "Si", "Si", "Si", "Si", "Ge", "Ge", "Ge", "Ge", "Ge", "Ge", "Si", "Si", "Si", "Si", "Si", "Si", "Ge", "Ge", "Ge", "Ge", "Ge", "Ge", "Si", "Si", "Si", "Si", "Si", "Si", "Ge", "Ge", "Ge", "Ge", "Ge", "Ge", "Si", "Si", "Si", "Si", "Si", "Si", "Ge", "Ge", "Ge", "Ge", "Ge", "Ge", "Si", "Si", "Si", "Si", "Si", "Si", "Ge", "Ge", "Ge", "Ge", "Ge", "Ge", "Si", "Si", "Si", "Si", "Si", "Si", "Ge", "Ge", "Ge", "Ge", "Ge", "Ge", "Si", "Si", "Si", "Si", "Si", "Si", "Ge", "Ge", "Ge", "Ge", "Ge", "Ge", "Ca", "Ca", "Ca", "Ca", "Ca", "Ca", "Ge", "Ge", "Ca", "Au", "Ca", "Au", "Ca", "Ca", "Ca", "Ca", "Au", "Au", "Ca", "Ca", "Ca", "Ca", "Ca", "Ca", "Ca", "Ca", "Au", "Au", "Ca", "Ca"], "cartesian_positions_angstrom": [[0.274, 2.229, -13.637], [3.43, 1.684, -13.297], [7.611, 5.356, -13.134], [1.83, 7.717, -12.731], [5.731, 7.654, -12.544], [5.855, 11.612, -11.674], [1.974, 11.492, -11.455], [2.069, 4.133, -11.397], [5.929, 4.09, -11.035], [0.033, 1.864, -10.595], [3.902, 9.241, -10.535], [3.932, 1.899, -10.559], [7.828, 9.232, -10.516], [3.889, 6.459, -10.431], [7.827, 6.504, -10.427], [5.869, 9.682, -9.099], [1.968, 1.922, -9.113], [5.918, 1.885, -9.093], [1.95, 9.645, -9.055], [1.946, 6.027, -9.01], [5.853, 6.088, -8.97], [1.957, 3.927, -7.714], [5.889, 3.936, -7.705], [1.967, 11.714, -7.703], [5.891, 11.702, -7.69], [1.954, 7.85, -7.501], [5.872, 7.916, -7.494], [3.924, -0.017, -6.28], [3.92, 3.929, -6.29], [3.912, 7.85, -6.176], [0.01, -0.02, -6.279], [0.004, 3.933, -6.282], [-0.006, 7.85, -6.178], [3.921, 1.96, -4.852], [3.921, 5.881, -4.852], [3.921, 9.802, -4.852], [0.0, 1.96, -4.852], [0.0, 5.881, -4.852], [0.0, 9.802, -4.852], [5.881, 9.802, -3.465], [5.881, 1.96, -3.465], [5.881, 5.881, -3.465], [1.96, 9.802, -3.465], [1.96, 1.96, -3.465], [1.96, 5.881, -3.465], [5.881, 0.0, -2.079], [5.881, 3.921, -2.079], [5.881, 7.841, -2.079], [1.96, 0.0, -2.079], [1.96, 3.921, -2.079], [1.96, 7.841, -2.079], [0.0, 7.841, -0.693], [0.0, 0.0, -0.693], [0.0, 3.921, -0.693], [3.921, 7.841, -0.693], [3.921, 0.0, -0.693], [3.921, 3.921, -0.693], [0.0, 9.802, 0.693], [0.0, 1.96, 0.693], [0.0, 5.881, 0.693], [3.921, 9.802, 0.693], [3.921, 1.96, 0.693], [3.921, 5.881, 0.693], [1.96, 5.881, 2.079], [1.96, 9.802, 2.079], [1.96, 1.96, 2.079], [5.881, 5.881, 2.079], [5.881, 9.802, 2.079], [5.881, 1.96, 2.079], [1.96, 7.841, 3.465], [1.96, 0.0, 3.465], [1.96, 3.921, 3.465], [5.881, 7.841, 3.465], [5.881, 0.0, 3.465], [5.881, 3.921, 3.465], [3.921, 3.921, 4.852], [3.921, 7.841, 4.852], [3.921, 0.0, 4.852], [7.841, 3.921, 4.852], [7.841, 7.841, 4.852], [7.841, 0.0, 4.852], [3.896, 5.894, 6.228], [3.896, 9.799, 6.248], [3.907, 1.944, 6.229], [7.863, 5.895, 6.24], [7.864, 9.801, 6.264], [7.855, 1.945, 6.246], [5.87, 5.95, 7.568], [5.868, 1.893, 7.595], [5.867, 9.799, 7.603], [1.976, 1.921, 7.659], [1.97, 5.9, 7.672], [1.973, 9.804, 7.714], [5.854, 3.939, 8.806], [5.856, 11.703, 9.027], [5.845, 7.878, 9.018], [1.987, 3.902, 9.011], [1.991, 11.768, 9.139], [1.981, 7.832, 9.126], [7.729, 3.913, 10.238], [7.795, 11.696, 10.459], [7.771, 7.843, 10.454], [4.047, 4.006, 10.348], [3.982, 11.698, 10.578], [3.98, 7.858, 10.563], [7.477, 2.002, 11.685], [4.512, 2.072, 11.733], [7.575, 5.752, 11.768], [7.817, 9.789, 11.984], [4.184, 5.806, 11.941], [3.93, 9.793, 12.132], [1.92, 3.851, 12.424], [1.78, 0.21, 13.253], [1.886, 7.637, 12.811], [6.029, 7.71, 13.169], [5.903, 11.776, 13.29], [6.514, 3.632, 14.035], [-0.319, 0.804, 15.621], [3.784, 2.314, 14.167], [3.583, 5.433, 15.025], [0.527, 6.008, 15.168], [4.023, 9.514, 15.449], [2.246, -0.141, 16.374], [0.213, 9.506, 15.748], [1.613, 2.965, 16.251], [4.853, 1.271, 16.826], [5.93, 6.85, 17.213], [4.004, 4.48, 17.936], [5.952, 10.086, 17.78], [0.308, 0.314, 18.466], [1.732, 6.442, 17.96], [3.238, 9.795, 18.894], [6.695, 3.74, 18.999], [7.217, 8.701, 20.075], [2.8, 2.686, 20.053], [4.235, 6.036, 20.79], [5.633, 0.43, 20.834], [7.981, 2.333, 21.259], [2.108, 8.096, 21.234], [0.368, 5.64, 21.668], [1.364, 11.269, 21.915]]}, "structure_relaxed_in_r2scan": {"lattice_angstrom": [[7.841, 0.0, 0.0], [0.0, 11.762, 0.0], [-3.644, -4.703, 36.338]], "species": ["Ca", "Au", "Au", "Ca", "Ca", "Ca", "Ca", "Ca", "Ca", "Ge", "Ge", "Ge", "Ge", "Ge", "Ge", "Si", "Si", "Si", "Si", "Si", "Si", "Ge", "Ge", "Ge", "Ge", "Ge", "Ge", "Si", "Si", "Si", "Si", "Si", "Si", "Ge", "Ge", "Ge", "Ge", "Ge", "Ge", "Si", "Si", "Si", "Si", "Si", "Si", "Ge", "Ge", "Ge", "Ge", "Ge", "Ge", "Si", "Si", "Si", "Si", "Si", "Si", "Ge", "Ge", "Ge", "Ge", "Ge", "Ge", "Si", "Si", "Si", "Si", "Si", "Si", "Ge", "Ge", "Ge", "Ge", "Ge", "Ge", "Si", "Si", "Si", "Si", "Si", "Si", "Ge", "Ge", "Ge", "Ge", "Ge", "Ge", "Si", "Si", "Si", "Si", "Si", "Si", "Ge", "Ge", "Ge", "Ge", "Ge", "Ge", "Si", "Si", "Si", "Si", "Si", "Si", "Ge", "Ge", "Ge", "Ge", "Ge", "Ge", "Ca", "Ca", "Ca", "Ca", "Ca", "Ca", "Ge", "Ge", "Ca", "Au", "Ca", "Au", "Ca", "Ca", "Ca", "Ca", "Au", "Au", "Ca", "Ca", "Ca", "Ca", "Ca", "Ca", "Ca", "Ca", "Au", "Au", "Ca", "Ca"], "cartesian_positions_angstrom": [[0.264, 2.219, -13.668], [3.443, 1.696, -13.32], [7.597, 5.364, -13.212], [1.798, 7.725, -12.837], [5.714, 7.655, -12.603], [5.84, 11.623, -11.732], [1.97, 11.488, -11.498], [2.054, 4.137, -11.477], [5.953, 4.098, -11.068], [0.027, 1.859, -10.589], [3.906, 9.194, -10.496], [3.928, 1.907, -10.569], [7.832, 9.208, -10.511], [3.895, 6.478, -10.432], [7.832, 6.53, -10.444], [5.881, 9.674, -9.076], [1.97, 1.923, -9.102], [5.903, 1.889, -9.085], [1.943, 9.649, -9.04], [1.941, 6.03, -9.008], [5.867, 6.087, -8.965], [1.951, 3.924, -7.716], [5.888, 3.932, -7.707], [1.968, 11.72, -7.697], [5.886, 11.707, -7.683], [1.957, 7.849, -7.502], [5.877, 7.907, -7.487], [3.922, -0.02, -6.274], [3.917, 3.93, -6.295], [3.914, 7.848, -6.168], [0.009, -0.022, -6.276], [0.003, 3.935, -6.283], [0.001, 7.848, -6.168], [3.921, 1.96, -4.852], [3.921, 5.881, -4.852], [3.921, 9.802, -4.852], [0.0, 1.96, -4.852], [0.0, 5.881, -4.852], [0.0, 9.802, -4.852], [5.881, 9.802, -3.465], [5.881, 1.96, -3.465], [5.881, 5.881, -3.465], [1.96, 9.802, -3.465], [1.96, 1.96, -3.465], [1.96, 5.881, -3.465], [5.881, 0.0, -2.079], [5.881, 3.921, -2.079], [5.881, 7.841, -2.079], [1.96, 0.0, -2.079], [1.96, 3.921, -2.079], [1.96, 7.841, -2.079], [0.0, 7.841, -0.693], [0.0, 0.0, -0.693], [0.0, 3.921, -0.693], [3.921, 7.841, -0.693], [3.921, 0.0, -0.693], [3.921, 3.921, -0.693], [0.0, 9.802, 0.693], [0.0, 1.96, 0.693], [0.0, 5.881, 0.693], [3.921, 9.802, 0.693], [3.921, 1.96, 0.693], [3.921, 5.881, 0.693], [1.96, 5.881, 2.079], [1.96, 9.802, 2.079], [1.96, 1.96, 2.079], [5.881, 5.881, 2.079], [5.881, 9.802, 2.079], [5.881, 1.96, 2.079], [1.96, 7.841, 3.465], [1.96, 0.0, 3.465], [1.96, 3.921, 3.465], [5.881, 7.841, 3.465], [5.881, 0.0, 3.465], [5.881, 3.921, 3.465], [3.921, 3.921, 4.852], [3.921, 7.841, 4.852], [3.921, 0.0, 4.852], [7.841, 3.921, 4.852], [7.841, 7.841, 4.852], [7.841, 0.0, 4.852], [3.894, 5.897, 6.228], [3.893, 9.8, 6.252], [3.909, 1.944, 6.226], [7.864, 5.899, 6.246], [7.864, 9.801, 6.266], [7.858, 1.946, 6.252], [5.865, 5.962, 7.567], [5.866, 1.897, 7.594], [5.867, 9.792, 7.603], [1.984, 1.926, 7.662], [1.973, 5.905, 7.682], [1.971, 9.811, 7.723], [5.858, 3.948, 8.791], [5.862, 11.702, 9.022], [5.845, 7.88, 9.044], [2.002, 3.901, 9.013], [1.997, 11.781, 9.149], [1.982, 7.843, 9.141], [7.734, 3.937, 10.21], [7.792, 11.697, 10.465], [7.779, 7.849, 10.469], [4.066, 4.032, 10.337], [4.002, 11.687, 10.574], [3.969, 7.88, 10.586], [7.398, 2.041, 11.673], [4.551, 2.086, 11.721], [7.518, 5.741, 11.763], [7.86, 9.799, 11.99], [4.122, 5.817, 11.966], [3.906, 9.806, 12.177], [1.901, 3.862, 12.415], [1.776, 0.194, 13.261], [1.866, 7.638, 12.807], [6.042, 7.738, 13.092], [5.929, 11.753, 13.261], [6.557, 3.614, 14.168], [-0.298, 0.822, 15.589], [3.798, 2.315, 14.125], [3.581, 5.43, 15.002], [0.52, 6.037, 15.199], [4.015, 9.519, 15.386], [2.245, -0.163, 16.382], [0.202, 9.501, 15.722], [1.661, 2.943, 16.258], [4.863, 1.21, 16.828], [5.941, 6.846, 17.201], [4.016, 4.494, 17.916], [5.968, 10.026, 17.754], [0.318, 0.284, 18.447], [1.739, 6.441, 17.965], [3.268, 9.755, 18.854], [6.693, 3.714, 18.952], [7.187, 8.692, 20.098], [2.808, 2.672, 20.042], [4.222, 6.019, 20.791], [5.641, 0.41, 20.809], [7.987, 2.324, 21.229], [2.111, 8.106, 21.157], [0.364, 5.666, 21.631], [1.36, 11.255, 21.902]]}}], "notes_on_the_results": {"notes": ["in its cell the two crystals have mixed, so the interface isn't abrupt: the barrier there is that of the mixed layer found, and not of the contact's own crystal and face, and the interface energy includes the heat of that reaction, as far as this thin cell and short search let it go", "the search could add or remove atoms at the chemical potentials given, as if from a reservoir, and the interface energy includes what that gained; had the two crystals been their only source, with pure elements left over, the same cells would give −0.35 J/m², or less if those elements reacted in turn"]}, "run_times": ["structure search with the learned potential PET-MAD (141 atoms): 460 s on 16 vCPUs (Intel Xeon).", "r²SCAN relaxation in our DFT code (141 atoms): 143 s on 16 vCPUs (AMD EPYC).", "r²SCAN single point in our DFT code (141 atoms): 461 s on 16 vCPUs (AMD EPYC)."]}